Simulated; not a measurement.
{"formula": "Ag2FeF5", "space_group": "Immm", "property": "Bader charges", "method": {"name": "r²SCAN+U (U = 2.5 eV on Fe), with Bader's analysis of the density", "program": "our DFT code", "known_error": "In our tests on over 100 crystals, our DFT code's and VASP's mean charges of an element differed by 0.01 e in the median, and by about 0.3 e at most, in perchlorates, where our DFT code's match a calculation with all the electrons."}, "notes": ["A Bader charge is not an oxidation state: in a salt it's usually smaller, and in an alloy it also counts how the atoms share the space.", "Our own script averages the atoms' charges, and gives any maximum of the density on a bond between two like atoms of a non-metal or metalloid to those atoms.", "The remaining notes are on the crystal's structure and ground state.", "In our tests on five chlorides and bromides, the gap in r²SCAN with a U was up to 1.5 eV too narrow. We have tested no fluoride, whose gap may be several eV too narrow.", "r²SCAN+U can choose the wrong magnetic order, or give one to a crystal that really has none."], "structure": {"cell": {"a": 3.91, "b": 5.593, "c": 10.06}, "sites": [["Ag", "4i", 0, 0, 0.3527], ["Fe", "2a", 0, 0, 0], ["F", "2b", 0, 0.5, 0.5], ["F", "8l", 0, 0.2433, 0.1355]], "relaxed_in": "r²SCAN+U (U = 2.5 eV on Fe)", "starting_structure": "a calculated one from the Alexandria database"}, "values": {"mean_charges_e": {"Ag": 0.8, "Fe": 2.13, "F": -0.75}, "mean_basin_volumes_Å3": {"Ag": 18.7, "Fe": 7.1, "F": 13.1}}, "ground_state": {"method": "r²SCAN+U", "program": "our DFT code", "energy_above_hull_meV_per_atom": 0, "magnetic_order": "antiferromagnetic"}, "notes_on_the_results": {"notes": ["The remaining notes are on the crystal's structure and ground state.", "The crystal's relaxation began in space group C2/c with 16 atoms in the primitive cell, and ended within 0.03 Å of the higher symmetry of space group Immm."]}, "run_times": {"this_property": ["Our DFT code, r²SCAN+U single point with Bader charges (32 atoms, 90 k-points, spin-polarised): 2.6 min on 16 vCPUs (AMD EPYC)."]}}